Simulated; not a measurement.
{"formula": "Mg2IrSi2", "space_group": "P4/mbm", "property": "orbital make-up of the electronic states", "method": {"name": "r²SCAN, with Löwdin's projections of the states", "program": "our DFT code", "known_error": "In our tests on 61 crystals, our DFT code and VASP agreed within 0.05 eV on a centre and 1 point on a share nine times in ten, but another choice of orbitals often changes a share by 10 to 60% of itself, and typically moves a centre by 0.1 eV, or by 0.3 for an early metal's d and 0.7 for a metal's p."}, "notes": ["Our DFT code projects the states on free atoms' orbitals, made orthogonal by Löwdin's method, and our own script averages over energy, so counts and shares are approximate.", "A shell's centre is the mean energy of the middle 80% of its filled states, over all its element's atoms, and its marks are the means around their 10% and 90% points. Its count includes its share of the bonds, so a formally empty shell has one too.", "Energies are from the Fermi level, and states are counted down to −12 eV, or −17 for Si 3p. A shell may have gaps between its marks, so its centre is a mean and needn't be a level. Weight in a distant band can pull a mark far out, and the centre too.", "Densities of states are of both spins, and are converged to about 5%, except beside narrow peaks and in dips. Those at the Fermi level are averaged over about 0.1 eV, so beside a steep edge they take in its tail.", "The rest of the states lies in shells that aren't named, such as most elements' outer s, or in no orbital, as between the atoms. Most metals' empty p shells aren't projected on, so their neighbours' counts and shares take in part of that weight.", "These states are calculated without spin–orbit coupling, which would split Ir 5d."], "values": {"filled_shells": {"Ir 5d": {"electrons_per_atom": 8.3, "centre_eV": -2.96, "lower_mark_eV": -5.4, "upper_mark_eV": -1.3}, "Si 3p": {"electrons_per_atom": 3.5, "centre_eV": -3.62, "lower_mark_eV": -7.3, "upper_mark_eV": -0.9}}, "states_at_the_fermi_level_per_eV_per_atom": 0.13, "mean_states_per_eV_per_atom_in_ranges_from_the_fermi_level": {"−1.5 to 0 eV": 0.44, "−0.3 to 0 eV": 0.16, "0 to 0.3 eV": 0.13, "0 to 1.5 eV": 0.19}, "shares_at_the_fermi_level_percent": {"Si 3p": 42, "Ir 5d": 33, "the rest": 26}, "states_at_the_fermi_level_per_eV_per_atom_of_its_element": {"Ir 5d": 0.22, "Si 3p": 0.14}}, "structure": {"cell": {"a": 6.217, "c": 4.158}, "sites": [["Mg", "4g", 0.1778, 0.6778, 0], ["Ir", "2b", 0, 0, 0.5], ["Si", "4h", 0.3667, 0.8667, 0.5]], "relaxed_in": "r²SCAN", "starting_structure": "a calculated one from the Open Quantum Materials Database"}, "ground_state": {"method": "r²SCAN", "program": "our DFT code", "energy_above_hull_meV_per_atom": 9, "magnetic_order": "none"}, "notes_on_the_results": {"notes": ["Within 1.5 eV of the Fermi level the density of states, per eV and atom and averaged over about 0.1 eV, is highest (0.78) at −1.40 eV. Within 1.5 eV of the Fermi level it is lowest (0.13) at +0.65 eV."]}, "run_times": {"this_property": ["Our DFT code, r²SCAN single point with density of states (10 atoms, 324 k-points, 1,936-point k-mesh for the density of states): 11 s on 16 vCPUs (AMD EPYC)."]}}